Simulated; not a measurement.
{"material": "amorphous HfO₂", "defect": "interstitial Ca", "method": "These results are calculated by density functional theory, in the hybrid HSE06 unless a key names another functional. The film is modelled by 6 periodic cells, with no surface, which were chosen from 12 for a low energy and a wide gap. First the learned potential PET-MAD-S 1.6 quenched them from the melt at about 70 K/ps, with springs to keep hot anions from pairing. r²SCAN then aged each by keeping whichever of over 100 local disturbances lowered it, and r²SCAN+rVV10 relaxed it to zero stress. Plain r²SCAN then relaxed its atoms once more. Each site is a random hollow of a cell. The film only relaxes about the defect, and isn't melted or annealed with it, so an impurity that was there during growth may be bonded otherwise. The search can move the defect by a bond or more, and to another place at each charge. Our plane-wave PAW DFT code relaxed each charge at fixed volume and spin, first in r²SCAN (500 eV) from distorted starts and from the neighbouring charges' structures, and then in HSE06 (450 eV) from the best of those, at Γ. Spin–orbit coupling and zero-point motion are left out. Charged cells have Kumagai and Oba's correction, and vertical levels that of Gake et al., both in our own code, with the film's dielectric constants from perturbation theory in r²SCAN, at Γ in one to three of its cells.", "known_error": "In our tests, mostly on vacancies, H and main-group guests in oxides and nitrides, a site's thermodynamic level in HSE06 moved by 0.05 eV in VASP at the same structures (root mean square), by 0.2 in a cell four times as large, and by 0.2 with 60% more starts, which moved a mean of six sites by 0.1. Most hardly moved, and a few by 1 eV or more. Those starts moved HSE06's vertical levels by 0.4 eV, and formation energies in both HSE06 and r²SCAN by 0.2, apart from two sites in Si₃N₄. Where we compared them, HSE06's gaps of such cells lay from about 1.5 eV under measured ones (SiO₂ and AlN) to about 1 over (Nb₂O₅), so whether a level near an edge is in a real film's gap isn't settled.", "check_against_measurements": "In HSE06, eleven vertical levels in amorphous oxides were 0.9 eV from measured absorption, photoemission and detrapping energies (root mean square), which misses our bar of 0.6, though an absorption also has the attraction that these leave out. The error in a change was 1.2 eV, against 2.1 for predicting none. HSE06's thermodynamic levels in two silicate glasses failed against redox potentials in melts: under 80% of pairs were in order, and changes were worse than predicting none. A melt compensates each charge and these cells don't, and the errors follow the defect's charge, by about 1 eV for each unit.", "definitions": "A level is the Fermi level at which two relaxed charges are equal in energy, whatever barrier lies between them. A vertical level keeps the atoms of its first charge, and has no attraction between electron and hole. Each method's edges are its own highest filled and lowest empty levels of the same cell with nothing added. They can be tail states, and they and the film's own traps can lie on the miscoordinated atoms that a fast quench leaves. U is the level at which a charge gains an electron less that at which it loses one. It is given only at sites where every carrier is on or beside the defect, and the spin on the Ca changes in both steps with no bond between anions made or broken, so its mean needn't be the difference of the mean levels. A carrier counts as spread if under about half of it lies in a sphere of 15 atoms' volume. So small a cell can't hold a shallow, hydrogen-like state. A state with no unpaired electron is spin-restricted. Each method has its own state of each charge, which is the lowest that it found, except that one with a spread carrier has to be 0.7 eV lower to count, and one with a carrier trapped elsewhere 0.5 eV. Charges that weren't tried can be lower, as the film itself can trap further carriers. A bond is any contact within 0.45 Å of the covalent radii's sum that no third atom bridges at over 80°. Formation energies have the Fermi level at the method's own valence edge, and exchange atoms with fcc Ca. They leave out what the glass itself gained, where undoing the defect shows a gain. If the Ca held all the change, its formal valence would be the charge. An atom's spin or share is that in its Voronoi cell.", "charges_tried": ["+2", "+1", "0"], "site": "3 of 6", "place_angstrom": [3.89, 2.8, 6.69], "the_host_cells_atoms_by_number_of_bonds_in_r2scan": {"Hf": {"5": 1, "6": 13, "7": 21, "8": 1}, "O": {"2": 1, "3": 49, "4": 21, "5": 1}}, "structure_before_relaxing_made_from_the_r2scan_host": {"lattice_angstrom": [[10.938, -0.028, -0.03], [-0.025, 11.198, -0.152], [-0.032, -0.155, 10.97]], "positions_angstrom": {"Hf1": [6.68, 6.66, 3.52], "Hf2": [5.98, 1.16, 1.39], "Hf3": [10.53, 9.28, 6.73], "Hf4": [8.79, 0.35, 9.76], "Hf5": [5.12, 8.15, 1.07], "Hf6": [5.06, 5.29, 9.14], "Hf7": [2.03, 9.23, 1.51], "Hf8": [10.78, 1.2, 7.3], "Hf9": [0.88, 11.02, 4.26], "Hf10": [2.1, 4.07, 8.31], "Hf11": [7.64, 8.37, 9.2], "Hf12": [6.44, 10.15, 6.79], "Hf13": [2.28, 2.23, 1.56], "Hf14": [10.41, 8.07, 0.11], "Hf15": [1.04, 5.84, 5.53], "Hf16": [5.57, 2.1, 8.78], "Hf17": [10.15, 6.3, 8.27], "Hf18": [4.31, 5.18, 5.21], "Hf19": [4.87, 4.41, 1.29], "Hf20": [6.79, 6.37, 6.71], "Hf21": [10.22, 4.42, 2.96], "Hf22": [9.7, 7.99, 3.35], "Hf23": [2.2, 5.89, 10.92], "Hf24": [1.15, -0.02, 10.28], "Hf25": [4.48, 10.11, 9.85], "Hf26": [7.17, 3.62, 3.73], "Hf27": [3.73, 8.35, 4.34], "Hf28": [1.99, 2.65, 5.27], "Hf29": [8.8, 1.16, 4.87], "Hf30": [8.14, 5.59, 0.51], "Hf31": [3.17, 10.43, 6.83], "Hf32": [6.45, 10.24, 3.34], "Hf33": [9.12, 10.87, 1.59], "Hf34": [5.0, 1.33, 5.14], "Hf35": [8.44, 3.49, 8.12], "Hf36": [10.64, 3.07, 10.77], "O37": [4.13, 3.11, 4.81], "O38": [10.12, 0.3, 3.44], "O39": [2.72, 10.81, 8.86], "O40": [5.93, 8.7, 10.24], "O41": [3.45, 8.84, 10.97], "O42": [2.77, 8.72, 6.07], "O43": [6.44, 3.84, 8.11], "O44": [6.55, 6.6, 8.76], "O45": [6.88, 2.2, 5.1], "O46": [9.47, 10.98, 6.2], "O47": [2.85, 4.48, 1.15], "O48": [9.28, 4.02, 1.08], "O49": [10.67, 6.25, 3.95], "O50": [9.57, 6.83, 1.56], "O51": [7.49, 10.39, 8.51], "O52": [5.23, 0.78, 10.31], "O53": [7.72, 0.53, 11.42], "O54": [2.3, 9.81, 3.5], "O55": [0.19, 7.32, 6.65], "O56": [2.79, 6.46, 4.64], "O57": [10.61, 10.83, 8.56], "O58": [3.47, 7.97, 2.3], "O59": [5.57, 10.28, 1.34], "O60": [8.95, 9.64, -0.3], "O61": [5.37, 0.91, 7.2], "O62": [8.14, 7.46, 4.57], "O63": [7.1, 8.33, 7.02], "O64": [10.7, 9.17, 4.68], "O65": [1.09, 4.36, 10.06], "O66": [9.1, 3.02, 3.86], "O67": [0.47, 6.8, 9.77], "O68": [8.19, 9.33, 2.62], "O69": [4.89, 10.07, 5.2], "O70": [5.29, 7.09, 5.11], "O71": [1.27, 7.32, 1.15], "O72": [0.41, 4.92, 7.39], "O73": [1.51, 1.97, 10.61], "O74": [8.54, 5.43, 7.22], "O75": [4.37, 6.29, 0.14], "O76": [7.69, 0.67, 2.88], "O77": [10.01, 2.09, 9.04], "O78": [4.01, 3.38, 8.98], "O79": [9.32, 4.5, 9.63], "O80": [0.77, 4.07, 4.46], "O81": [5.13, 5.16, 3.13], "O82": [9.46, 8.28, 8.15], "O83": [4.26, 2.41, 1.27], "O84": [7.54, 1.86, 9.11], "O85": [6.68, 6.8, 1.4], "O86": [0.9, 9.48, -0.3], "O87": [7.26, 10.9, 5.1], "O88": [6.61, 5.03, 5.09], "O89": [9.15, 2.34, 6.62], "O90": [2.61, 4.49, 6.27], "O91": [5.66, 8.41, 3.12], "O92": [1.95, 1.58, 3.46], "O93": [3.05, 0.81, 5.67], "O94": [2.23, 11.33, 0.97], "O95": [5.2, 0.71, 3.31], "O96": [0.23, 1.56, 5.35], "O97": [3.02, 5.78, 8.99], "O98": [1.09, 10.68, 6.47], "O99": [4.92, 5.58, 7.08], "O100": [10.31, 0.84, 0.31], "O101": [0.56, 3.38, 1.78], "O102": [10.72, 9.29, 1.93], "O103": [6.3, 4.62, -0.23], "O104": [8.11, 5.24, 2.87], "O105": [4.79, 9.66, 7.92], "O106": [6.48, 3.09, 1.97], "O107": [8.74, 6.89, 10.13], "O108": [1.59, 2.31, 7.4], "Ca109": [3.89, 2.8, 6.69]}}, "gap_in_hse06_ev": 5.76, "gap_in_r2scan_ev": 4.62, "levels": [{"charges": "+2/+1", "above_valence_edge_in_hse06_ev": 4.05, "below_conduction_edge_in_hse06_ev": 1.7, "above_valence_edge_in_r2scan_ev": 3.22, "notes_on_hse06": ["Here a carrier lies mainly on the film's atoms beyond the defect's first neighbours at charge +1, in a trap that the film has anyway or that the defect made."]}, {"charges": "+1/0", "above_valence_edge_in_hse06_ev": 4.85, "below_conduction_edge_in_hse06_ev": 0.91, "above_valence_edge_in_r2scan_ev": 4.0, "notes_on_hse06": ["Here a carrier lies mainly on the film's atoms beyond the defect's first neighbours at charge +1 and 0, in a trap that the film has anyway or that the defect made."]}], "states_in_hse06": [{"charge": "+2", "unpaired_electrons": 0, "lowest_of_the_charges_tried_at_fermi_levels": "below 4.05 eV", "formation_energy_in_r2scan_ev": -5.14, "correction_included_in_hse06_ev": 0.75, "bonds_of_the_added_Ca": "O at 2.09, O at 2.18, O at 2.29, O at 2.30, O at 2.31, O at 2.38, O at 2.61 Å", "unpaired_electrons_tried_in_either_method": [0], "starts": {"HSE06": 1, "r²SCAN": 7}, "largest_force_ev_per_angstrom": 0.026, "relaxed_positions_of_atoms_that_moved_over_0.15_angstrom": {"Hf12": [6.46, 10.31, 6.87], "Hf16": [5.6, 2.22, 9.12], "Hf18": [4.19, 5.29, 5.06], "Hf20": [6.85, 6.48, 6.63], "Hf26": [7.22, 3.62, 3.56], "Hf30": [8.37, 5.69, 0.62], "Hf34": [4.93, 1.06, 5.08], "Hf35": [8.58, 3.52, 8.23], "O43": [6.63, 3.95, 8.3], "O45": [6.79, 2.2, 4.9], "O52": [5.14, 0.78, 10.44], "O61": [5.57, 1.15, 7.21], "O78": [4.06, 3.37, 8.37], "O83": [4.22, 2.4, 1.48], "O85": [6.64, 6.59, 1.32], "O87": [7.09, 10.97, 5.05], "O95": [5.16, 0.59, 3.24], "O99": [5.02, 5.47, 6.93], "O103": [5.57, 4.0, -0.51], "O106": [6.53, 3.14, 1.8], "Ca109": [5.84, 3.39, 6.46]}}, {"charge": "+1", "unpaired_electrons": 1, "carriers": "some trapped elsewhere in the film", "lowest_of_the_charges_tried_at_fermi_levels": "above 4.05 eV and below 4.85 eV", "formation_energy_in_r2scan_ev": -1.92, "correction_included_in_hse06_ev": 0.31, "bonds_of_the_added_Ca": "O at 2.14, O at 2.20, O at 2.31, O at 2.31, O at 2.52, O at 2.57, O at 2.80 Å", "atoms_with_most_spin": [{"atom": "Hf16", "spin": 0.47, "from_the_added_atom_angstrom": 3.0, "bonds": "O at 2.02, O at 2.03, O at 2.12, O at 2.15, O at 2.21, O at 2.45 Å"}, {"atom": "Hf2", "spin": 0.19, "from_the_added_atom_angstrom": 5.8, "bonds": "O at 2.01, O at 2.03, O at 2.12, O at 2.15, O at 2.20, O at 2.30, O at 2.33 Å"}], "other_minima": [{"uncorrected_energy_over_this_in_hse06_ev": 0.49, "unpaired_electrons": 1}], "unpaired_electrons_tried_in_either_method": [1], "starts": {"HSE06": 2, "r²SCAN": 18}, "largest_force_ev_per_angstrom": 0.023, "relaxed_positions_of_atoms_that_moved_over_0.15_angstrom": {"Hf9": [0.83, 10.79, 4.48], "Hf13": [2.42, 2.33, 1.44], "Hf16": [5.78, 2.48, 9.77], "Hf18": [4.2, 5.28, 5.19], "Hf31": [3.17, 10.61, 6.9], "Hf34": [4.53, 1.17, 4.72], "O37": [4.16, 3.14, 5.16], "O42": [2.84, 8.93, 6.0], "O43": [6.64, 3.98, 8.39], "O45": [6.68, 2.02, 5.03], "O46": [9.61, 10.95, 6.13], "O52": [5.34, 0.57, 10.31], "O56": [2.68, 6.57, 4.71], "O59": [5.82, 10.15, 1.28], "O61": [4.98, 0.74, 6.8], "O64": [10.71, 9.01, 4.8], "O69": [4.97, 10.09, 4.87], "O81": [4.95, 5.23, 3.21], "O83": [4.36, 2.55, 0.77], "O85": [6.56, 6.59, 1.39], "O87": [7.43, 10.71, 5.07], "O92": [2.71, 2.1, 3.42], "O93": [2.73, 0.61, 5.41], "O95": [5.14, 0.59, 3.02], "O98": [1.07, 10.64, 6.63], "O99": [5.01, 5.4, 7.03], "O106": [6.29, 3.09, 2.13], "Ca109": [5.58, 2.96, 6.83]}}, {"charge": "0", "unpaired_electrons": 0, "carriers": "some trapped elsewhere in the film", "lowest_of_the_charges_tried_at_fermi_levels": "above 4.85 eV", "formation_energy_in_r2scan_ev": 2.08, "bonds_of_the_added_Ca": "O at 2.15, O at 2.23, O at 2.31, O at 2.36, O at 2.51, O at 2.53 Å", "trapped_pairs": [{"what": "a pair of electrons", "mainly_on": [{"atom": "Hf16", "share": 0.4, "from_the_added_atom_angstrom": 2.9, "bonds": "O at 2.00, O at 2.01, O at 2.21, O at 2.26, O at 2.27, O at 2.59 Å"}, {"atom": "Hf2", "share": 0.19, "from_the_added_atom_angstrom": 5.7, "bonds": "O at 2.00, O at 2.06, O at 2.12, O at 2.16, O at 2.29, O at 2.30, O at 2.37 Å"}]}], "other_minima": [{"uncorrected_energy_over_this_in_hse06_ev": 0.26, "unpaired_electrons": 2, "carriers": "some away from the defect"}], "unpaired_electrons_tried_in_either_method": [0, 2], "starts": {"HSE06": 3, "r²SCAN": 31}, "largest_force_ev_per_angstrom": 0.028, "relaxed_positions_of_atoms_that_moved_over_0.15_angstrom": {"Hf2": [6.14, 1.21, 1.27], "Hf9": [0.85, 10.79, 4.49], "Hf12": [6.4, 10.28, 6.72], "Hf13": [2.41, 2.33, 1.46], "Hf16": [5.84, 2.42, 9.74], "Hf31": [3.18, 10.62, 6.92], "Hf34": [4.54, 1.17, 4.72], "O37": [4.16, 3.14, 5.15], "O42": [2.87, 8.94, 6.01], "O43": [6.67, 4.02, 8.38], "O45": [6.7, 2.03, 5.07], "O52": [5.32, 0.57, 10.29], "O55": [0.27, 7.32, 6.79], "O56": [2.69, 6.58, 4.72], "O59": [5.72, 10.15, 1.28], "O61": [4.96, 0.72, 6.78], "O64": [10.7, 9.02, 4.8], "O69": [4.97, 10.12, 4.82], "O78": [4.1, 3.5, 8.92], "O81": [4.94, 5.26, 3.19], "O83": [4.32, 2.55, 0.84], "O84": [7.59, 1.81, 8.96], "O85": [6.6, 6.65, 1.4], "O87": [7.42, 10.72, 5.05], "O92": [2.67, 2.09, 3.43], "O93": [2.72, 0.62, 5.42], "O95": [5.16, 0.68, 3.01], "O98": [1.07, 10.64, 6.63], "O99": [5.01, 5.41, 7.04], "O106": [6.3, 3.12, 2.16], "Ca109": [5.53, 2.95, 6.91]}}]}